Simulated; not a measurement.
{"formula": "VMo2S4", "space_group": "C2/c", "property": "Bader charges", "method": {"name": "r²SCAN, with Bader's analysis of the density", "program": "our DFT code", "known_error": "In our tests on over 100 crystals, our DFT code's and VASP's mean charges of an element differed by 0.01 e in the median, and by about 0.3 e at most, in perchlorates, where our DFT code's match a calculation with all the electrons."}, "notes": ["Sites are numbered by element in the order of the structure's list, and are given only where an element's atoms differ by 0.05 e or more.", "A Bader charge is not an oxidation state: in a salt it's usually smaller, and in an alloy it also counts how the atoms share the space.", "Our own script averages the atoms' charges, and gives any maximum of the density on a bond between two like atoms of a non-metal or metalloid to those atoms.", "The remaining notes are on the crystal's structure and ground state.", "r²SCAN can choose the wrong magnetic order, or give one to a crystal that really has none."], "caution": "The crystal's structure or ground state is in some doubt; see the notes after the results.", "structure": {"cell": {"a": 11.954, "b": 6.509, "c": 13.091, "beta": 114.19}, "sites": [["V", "8f", 0.243, 0.1246, 0.2489], ["Mo", "8f", 0.0899, 0.1494, 0.9933], ["Mo", "8f", 0.0972, 0.4001, 0.4945], ["S", "8f", 0.0155, 0.1283, 0.1338], ["S", "8f", 0.0349, 0.3795, 0.6458], ["S", "8f", 0.2349, 0.1326, 0.8872], ["S", "8f", 0.2461, 0.3793, 0.3937]], "relaxed_in": "r²SCAN", "starting_structure": "a calculated one from the Open Quantum Materials Database"}, "values": {"mean_charges_e": {"V": 1.33, "Mo": 1.22, "S": -0.94}, "charges_of_unlike_sites_e": {"S1": -0.86, "S2": -0.84, "S3": -1.01, "S4": -1.04}, "mean_basin_volumes_Å3": {"V": 10.6, "Mo": 12.8, "S": 20.0}}, "ground_state": {"method": "r²SCAN", "program": "our DFT code", "energy_above_hull_meV_per_atom": 8, "magnetic_order": "antiferromagnetic"}, "notes_on_the_results": {"notes": ["The remaining notes are on the crystal's structure and ground state.", "Without a U, the gap in r²SCAN of a compound with moments on an open d shell can be several times too narrow."]}, "run_times": {"this_property": ["Our DFT code, r²SCAN single point with Bader charges (56 atoms, 50 k-points, spin-polarised): 4.0 min on 16 vCPUs (AMD EPYC)."]}}